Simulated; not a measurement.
{"fragment": "BNB", "formula": "B2N", "face": "Ir(211)", "about": "Part of a survey of atoms and small clusters of C, B, Si and P, some with N or O, which a precursor or co-reactant might leave in the thermal atomic layer deposition of Ir on itself. The slab was cut from the crystal at rev-vdW-DF2's lattice (a = 3.859 Å), and is 8.5 Å thick, with its lowest 50% of atoms held. It has (111) terraces three atoms wide, between (100) steps. In rev-vdW-DF2's tests of this slab with Cl, CO and an adatom, a finer k-mesh than the energies' moved an energy of adsorption by up to 0.008 eV (0.4%), a wider cell (where the site was the same) by 0.009 eV (0.5%), and more held layers by 0.02 eV (1.2%), where the percentages are of those energies' mean size.", "method": "Plane-wave PAW DFT. rev-vdW-DF2 made the structures and vibrations, from starts that learned potentials proposed, and r²SCAN+rVV10, optB88-vdW and RPBE are single points on those structures. optB88-vdW is close kin to rev-vdW-DF2, so their agreement shows little, and RPBE has no dispersion, so it binds large fragments too weakly. A star marks what is adsorbed. Each fragment is alone in its cell on a clean face, where a film that grows is crowded and rough. Energies are electronic, with no zero-point energy unless they say so. The slab is Ir72, with its lowest 36 atoms held, in a cell of 1.09 nm² by 22.5 Å, with a dipole correction. Its k-mesh is 2×2 shifted for structures and 3×3 shifted for energies, which are extrapolated from a Gaussian smearing of 0.2 eV. Each energy had a search for lower electronic states. rev-vdW-DF2's also tested for a magnet, and the other methods have spin only where it found one. Free molecules and solids were relaxed in rev-vdW-DF2 too, in cells and meshes of their own, and each method has one cutoff for them and the slab. Atoms count as bonded within 1.22 times the sum of their covalent radii plus 0.1 Å, and hollows of different stacking aren't told apart. Wavenumbers are with the slab held still, so by the reduced mass the stretch of a bond to one of its atoms is too low, by up to about half where that atom is much the lighter.", "search": "The learned potential PET-MAD relaxed 112 starts, which were made by docking it at random sites. It then tried 64 changes to the lowest. Another learned potential relaxed 144 more starts. DFT relaxed 5 of the proposed structures.", "known_errors": ["Against 9 binding energies of H, O and small molecules on Ru, Rh and Ir, derived from measurements, the mean absolute error was 0.33 eV (29% of the mean size) in rev-vdW-DF2, 0.49 (43%) in r²SCAN+rVV10, 0.33 (29%) in optB88-vdW and 0.29 (25%) in RPBE. In rev-vdW-DF2, all of them were too strong. RPBE's error is mostly that of NH₃ and two alkanes, which it binds too weakly or not at all. In rev-vdW-DF2, 7 differences between them of over 0.2 eV (0.61 on average) were 25% off, and 100% had the right sign. So rev-vdW-DF2 missed our pass mark (0.2 eV and 25%, with differences under 50% off and 85% right in sign). Trends between faces are barely tested. No measured case had a halogen, a precursor or a large ligand, or was on Mo or a compound.", "No measured case had B, Si, P, a bare cluster or a C–C scission, and the error in an energy of formation grows with each atom.", "A random 75 early fragments were searched again, about three times as hard and from another seed. In rev-vdW-DF2 that found a state over 0.1 eV lower (3% of a mean formation energy) in 6 of them, by at most 0.8 eV. The larger ones among them had had about 50 to 65 starts on PET-MAD, where later ones have 112."], "first_starts_that_became_something_else_on_PET-MAD": {"cyclo[BBN]*": 64}, "formation_energy_eV": {"reaction": "2 BH3(g) + NH3(g) → BNB* + 4.5 H2(g)", "rev-vdW-DF2": -3.62, "r²SCAN+rVV10": -3.77, "optB88-vdW": -3.34, "RPBE": -2.66, "range": "1.11 eV, 33% of their mean size (0.43 eV without RPBE)", "signs": "agree"}, "in_rev-vdW-DF2": {"bonded": "B to 3 Ir (×2); N to 1 Ir", "bonds_to_the_slab_Å": {"B1–Ir(s)": [2.06, 2.18, 2.34], "N2–Ir(s)": [2.31], "B3–Ir(s)": [2.1, 2.17, 2.2]}, "own_bonds_Å": {"B1–N2": 1.42, "N2–B3": 1.43}, "bader_charge_e": 0.21, "bader_charges_e": {"B1": 1.04, "N2": -1.84, "B3": 1.01}, "work_function_eV": {"clean": 5.53, "with_it": 5.63}, "d_band_centre_of_the_bonded_atoms_when_clean_eV": -2.13, "largest_move_of_a_slab_atom_Å": 0.17, "wavenumbers_cm-1": "200 278 285 333 358 466 492 1055 1167", "poses_and_their_eV_above_it_on_the_structures_mesh": [["B to 3 Ir (×2); N to 1 Ir", 0.0], ["B to 4 Ir (×2); N to 2 Ir", 0.04], ["B to 3 Ir; B to 2 Ir", 0.05], ["B to 3 Ir; N to 2 Ir; B to 4 Ir", 0.2]], "structure_Å": "B1 0.00 0.00 0.51; N2 -0.65 1.13 1.07; B3 -0.22 2.34 0.43; Ir(s) 1.29 -0.14 -1.24; Ir(s) -0.18 -1.99 0.03; Ir(s) -2.29 -0.15 0.07; Ir(s) -0.88 1.56 -1.52; Ir(s) -0.53 4.15 -0.59; Ir(s) 1.66 2.45 -0.64"}, "run_times": ["a search for a fragment's poses with the learned potential PET-MAD (75 atoms): 357 s on 16 vCPUs (AMD EPYC).", "relaxations with a learned potential, and not DFT (75 atoms): 15 s on one shared H100.", "rev-vdW-DF2 relaxation of a slab, 6 runs (72 to 75 atoms): 37 to 331 s each on 16 vCPUs (AMD EPYC, Intel Xeon).", "rev-vdW-DF2 single point on a slab, with a search for lower electronic states, 4 runs (72 to 75 atoms): 26 to 947 s each on 16 vCPUs (AMD EPYC, Intel Xeon).", "r²SCAN+rVV10 single point on a slab, with a search for lower electronic states, 2 runs (72 to 75 atoms): 135 to 165 s each on 16 vCPUs (AMD EPYC).", "optB88-vdW single point on a slab, with a search for lower electronic states, 2 runs (72 to 75 atoms): 40 to 46 s each on 16 vCPUs (AMD EPYC).", "RPBE single point on a slab, with a search for lower electronic states, 2 runs (72 to 75 atoms): 39 to 47 s each on 16 vCPUs (AMD EPYC).", "rev-vdW-DF2 force constants of an adsorbate by finite differences in the DFT code (75 atoms): 755 s on 16 vCPUs (Intel Xeon)."]}